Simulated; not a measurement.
{"formula": "NbFeP2", "space_group": "Pnma", "property": "electric field gradients and quadrupole couplings", "method": {"name": "r²SCAN", "program": "dft", "known_error": "In our tests on 74 crystals, none a known magnet or with a U, 83 quadrupole couplings lay typically 10% from the measured ones, but small ones can be far off, and in four salts with nearly degenerate d orbitals Fe's Mössbauer splittings were mostly 1.6 to 3 times too large."}, "notes": ["The gradients are for atoms at rest. Vzz is the tensor's principal value of largest size. A coupling is the size of eQVzz/h, for the isotope's tabulated quadrupole moment Q (Stone, IAEA, INDC(NDS)-0833, 2021). A site's number counts its element's sites in the structure's order.", "The gradients are those of the magnetic state, whose order, uneven filling of the orbitals or slight distortion can give a site a gradient or an asymmetry that the structure's symmetry forbids. Where it makes a site's atoms differ, the largest is given. An NQR line leaves out the hyperfine field of that order, which would split it.", "The remaining notes are on the crystal's structure and ground state.", "r²SCAN puts the magnetic metals Cr, Fe and Co too low in energy beside many of their compounds, so one that has been made can seem unstable, most of all where that element is among its competing phases.", "r²SCAN can give a metal moments that are too large, or that the real one lacks, and can choose the wrong order."], "caution": "Some of these results are doubtful; see the notes after them.", "structure": {"cell": {"a": 5.497, "b": 3.3, "c": 12.308}, "sites": [["Nb", "4c", 0.0109, 0.25, 0.1701], ["Fe", "4c", 0.0122, 0.25, 0.4176], ["P", "4c", 0.1448, 0.25, 0.6918], ["P", "4c", 0.1981, 0.25, 0.9622]], "relaxed_in": "r²SCAN", "starting_structure": "a calculated one from the Alexandria database"}, "values": {"sites": {"Nb": {"Vzz_1e21_V_per_m2": 2.61, "asymmetry": 0.32, "Vzz_axis": "at 42° to its shortest bond (to P)", "isotope": "93Nb", "quadrupole_coupling_size_MHz": 20.2, "highest_NQR_line_MHz": 3.34}, "Fe": {"Vzz_1e21_V_per_m2": -5.46, "asymmetry": 0.11}, "P1": {"Vzz_1e21_V_per_m2": 2.32, "asymmetry": 0.44}, "P2": {"Vzz_1e21_V_per_m2": 4.67, "asymmetry": 0.9}}}, "ground_state": {"method": "r²SCAN", "program": "dft", "energy_above_hull_meV_per_atom": 80, "magnetic_order": "ferromagnetic"}, "notes_on_the_results": {"notes": ["By Löwdin's projections, Nb's d orbitals hold 4.45 electrons, and dxy + dx²−y² − (dxz + dyz)/2 − dz² is +0.04, with z along the axis of Vzz. These counts move charge from anions to cations, so they compare only between sites with like neighbours, and to about 0.03 electron. A positive imbalance makes Vzz more positive, but uneven p orbitals, which aren't counted, often outweigh it.", "At Fe, P1 and P2, a coarser mesh of k-points may change the gradient by up to a quarter, or by 0.04 × 10²¹ V/m² where it is small.", "Where the asymmetry is near 1, Vzz's sign and axis say little."]}, "run_times": {"this_property": ["r²SCAN single point with electric field gradients, 2 runs (16 atoms, spin-polarised): 39 s (396 k-points) and 81 s (840 k-points) on 16 vCPUs (AMD EPYC).", "r²SCAN single point (16 atoms, 384 k-points, spin-polarised): 53 s on 16 vCPUs (AMD EPYC).", "Together these used 46 vCPU-minutes."]}}